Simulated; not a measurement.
{"material": "I4₁md NbAs(001) on Pnma Ni₂Si(001)", "family": "joints between two conductors", "design": {"substrate": "Ni2Si", "film": "NbAs", "fit": 1}, "method": "One abrupt interface between two stoichiometric slabs in vacuum, at 0 K, with the film strained to the substrate. Indices are on the axes of each space group's standard setting. Each crystal was relaxed beforehand in r²SCAN+rVV10 in VASP. The learned potential PET-MAD ranked its faces and endings, and with D3 chose the arrangement, and but for magnetic metals and some other magnets set the film's thinning and inner displacements and each slab's far face, which DFT holds as they are. On earlier builds of our DFT code (PAW, 480 eV, dipole correction), r²SCAN+rVV10 first relaxed up to 6 Å on each side of the interface, and the same atoms of each slab alone, for up to three pairs of endings. The reported pair is the one that then had the highest work of separation less the cost of its two cuts, which is the potential's less what the bare slabs gain in DFT. The (001) of NbAs is cut with its metal outermost. Wherever its bare slab's outer plane isn't yet wholly of As, the method starts that slab again with its outer bilayer slid and turned over, so that each Nb lies over an atom of As in the next bilayer, and each As over one of Nb. The film is then joined to the substrate again. PET-MAD, with D3, tries 48 placings of the two relaxed slabs as rigid bodies, and r²SCAN+rVV10 relaxes the best. That cell ends 0.16 J/m² above the first, so the first is reported. In the reported joined cell, NbAs's outer plane is still wholly of Nb. The other bare slab is the search's own, and may not be its lowest.", "check_against_measurements": {"summary": "The works were compared with published values for 30 pairs. The 6 pairs of solid elements, whose values rest on estimated surface energies, were 0.27 J/m² off (root mean square), but the 24 of a metal on a carbide, nitride or boride, mostly measured as liquid drops and then raised by 28% (the median by which the solid metals' calculated surface energies exceed their liquids' measured surface tensions), were 1.3 J/m² too high on average, and their differences hardly beat predicting none (1.15 against 1.26 J/m²). The work functions of 41 faces, nearly all of elements, were 0.31 eV off, and 0.11 eV too low on average. Works between other compounds, and the distance, are unchecked. About a fifth of the library was added after this comparison: most of its magnets, ordered alloys and semimetals, every crystal of over 24 atoms, and those with Pr, Nd or a noble gas.", "properties": {"work of separation": {"bar": "missed, with an error in a change of 1.18 J/m², against a bar of 0.45 and 1.44 for predicting no change", "least_change_taken_as_resolved": "1.45 J/m²"}, "contact potential": {"bar": "missed, with an error in a change of 0.41 eV, against a bar of 0.30 and 0.82 for predicting no change", "least_change_taken_as_resolved": "0.45 eV"}}}, "warnings": ["Nothing tests how far the two crystals would react in time, or whether this interface could be grown. Other faces, endings or oxygen contents can give very different values."], "caution": "Some of these results are doubtful; see the notes after them.", "substrate": {"formula": "Ni2Si", "space_group": "Pnma", "lattice_lengths_A": [4.913, 3.698, 6.996], "face": "(001)", "cells_in_the_ending": 1, "outer_planes_before_relaxing": "Ni, Si at 0.6 Å, Ni at 1.0 Å, Ni at 1.9 Å", "on_the_relaxed_bare_face": "each element's outermost atom lies at a depth of 0.0 Å for Ni and 0.4 Å for Si", "bare_work_function_eV": 4.75}, "film": {"formula": "NbAs", "space_group": "I4_1md", "lattice_lengths_A": [3.454, 3.454, 11.718], "face": "(001)", "cells_in_the_ending": 1, "outer_planes_before_relaxing": "Nb, As at 1.0 Å, Nb at 2.9 Å", "on_the_relaxed_bare_face": "each element's outermost atom lies at a depth of 0.0 Å for As and 1.0 Å for Nb", "note": "The lattice lengths are the unstrained crystal's, and the bare levels the strained film's.", "bare_work_function_eV": 4.48}, "fit": "6 cells of NbAs(001) on 4 of Ni₂Si(001), with [1-10] along [100], in 72.7 Å² and 144 atoms; the film is strained by +0.9% and +0.6% in the plane and −0.6% along its normal", "values": {"work_of_separation_J_per_m2": 2.28, "shortest_distance_across_A": 2.3, "contact_potential_eV": -0.27}, "standard_errors": {"work_of_separation_J_per_m2": 0.1, "shortest_distance_across_A": 0.04, "contact_potential_eV": 0.09}, "definitions": {"work_of_separation_J_per_m2": "The energy to part the interface into two relaxed slabs, with the film still strained.", "shortest_distance_across_A": "The shortest distance between an atom of the substrate and one of the film.", "contact_potential_eV": "The film's work function less the substrate's, on the bare faces that join.", "standard_errors": "Rough allowances for tied endings, a field in a slab, charge in r²SCAN's bands or a semimetal's gap on the k-mesh. They aren't statistical, and leave out the method's own error."}, "search": ["the learned potential PET-MAD, with D3's dispersion, relaxed 30 placings of 3 pairs of endings, and has a work of separation of 4.39 J/m² for this one, against its own bare slabs", "Ni₂Si ends, before relaxing and in one cell of its face, in Ni, Si at 0.6 Å, Ni at 1.0 Å, Ni at 1.9 Å", "NbAs ends, before relaxing and in one cell of its face, in Nb, As at 1.0 Å, Nb at 2.9 Å"], "other_endings": ["ranked 0.15 J/m² behind, before the first pair was started again, was the pair with Ni₂Si ending in Si, Ni at 0.4 Å, Ni at 1.2 Å, Si at 1.6 Å", "ranked 0.18 J/m² behind, before the first pair was started again, was the pair with Ni₂Si ending in Ni, Si at 0.4 Å, Ni at 1.0 Å, Ni at 1.6 Å", "only the first pair of endings was started again, so the others' values aren't given", "another pair of endings tied with the first, in that ranking or in the potential's alone"], "bonding": "shortest distance across 2.30 Å (Nb–Ni, the film's atom first); contacts within 1.17 times their covalent radii and 0.7 Å of both atoms' shortest: Nb–Ni 19.3 per nm² at 2.30–3.23 Å, As–Ni 2.8 per nm² at 2.53–2.54 Å, Nb–Si 8.3 per nm² at 2.54–2.78 Å", "structure": {"cell_A": [[0.0, 4.913, 0.0], [-14.792, 0.0, 0.0], [0.0, 0.0, 38.4]], "symbols": "Ni Si Ni Ni Si Ni Ni Si Ni Ni Si Ni Ni Si Ni Ni Si Ni Ni Si Ni Ni Si Ni Ni Si Ni Ni Si Ni Ni Si Ni Ni Si Ni Ni Si Ni Ni Si Ni Ni Si Ni Ni Si Ni Ni Si Ni Ni Si Ni Ni Si Ni Ni Si Ni Ni Si Ni Ni Si Ni Ni Si Ni Ni Si Ni Ni Si Ni Ni Si Ni Ni Si Ni Ni Si Ni Ni Si Ni Ni Si Ni Ni Si Ni Ni Si Ni As Nb As Nb As Nb As Nb As Nb As Nb As Nb As Nb As Nb As Nb As Nb As Nb As Nb As Nb As Nb As Nb As Nb As Nb As Nb As Nb As Nb As Nb As Nb As Nb", "substrate_atoms": 96, "positions_from_the_learned_potential_A": [[-10.17, 4.71, 7.03], [-8.32, 0.96, 7.52], [-8.32, 3.28, 7.9], [-10.17, 1.69, 8.69], [-10.17, 3.92, 9.12], [-8.32, 0.26, 9.8], [-8.32, 2.71, 10.36], [-10.17, 1.48, 11.0], [-10.17, 4.1, 11.39], [-8.32, 0.84, 12.22], [-8.32, 3.48, 12.6], [-10.17, 2.25, 13.25], [-10.17, 4.7, 13.86], [-8.32, 1.03, 14.5], [-8.28, 3.31, 14.89], [-10.15, 1.66, 15.66], [-10.14, 3.93, 16.03], [-8.28, 0.26, 16.77], [-8.25, 2.71, 17.34], [-10.1, 1.44, 17.85], [-10.1, 4.17, 18.26], [-8.4, 0.84, 19.32], [-8.44, 3.41, 19.64], [-10.46, 2.33, 19.87], [-6.47, 4.71, 7.03], [-4.62, 0.96, 7.52], [-4.62, 3.28, 7.9], [-6.47, 1.69, 8.69], [-6.47, 3.92, 9.12], [-4.63, 0.26, 9.8], [-4.62, 2.71, 10.36], [-6.47, 1.48, 11.0], [-6.47, 4.1, 11.39], [-4.62, 0.84, 12.22], [-4.62, 3.48, 12.6], [-6.47, 2.25, 13.25], [-6.47, 4.7, 13.86], [-4.62, 1.03, 14.5], [-4.62, 3.31, 14.92], [-6.45, 1.64, 15.75], [-6.44, 3.94, 16.18], [-4.62, 0.27, 16.9], [-4.62, 2.72, 17.4], [-6.46, 1.45, 18.09], [-6.48, 4.12, 18.56], [-4.63, 0.81, 19.46], [-4.63, 3.37, 19.7], [-6.61, 2.18, 20.27], [-2.77, 4.71, 7.03], [-0.93, 0.96, 7.52], [-0.93, 3.28, 7.9], [-2.78, 1.69, 8.69], [-2.77, 3.92, 9.12], [-0.93, 0.26, 9.8], [-0.93, 2.71, 10.36], [-2.77, 1.48, 11.0], [-2.77, 4.1, 11.39], [-0.92, 0.84, 12.22], [-0.92, 3.48, 12.6], [-2.77, 2.25, 13.25], [-2.77, 4.7, 13.86], [-0.92, 1.03, 14.5], [-0.97, 3.31, 14.89], [-2.8, 1.64, 15.76], [-2.8, 3.94, 16.18], [-0.96, 0.26, 16.78], [-0.99, 2.72, 17.35], [-2.79, 1.46, 18.1], [-2.76, 4.12, 18.57], [-0.85, 0.86, 19.34], [-0.8, 3.41, 19.65], [-2.65, 2.19, 20.28], [-13.87, 4.71, 7.03], [-12.02, 0.96, 7.52], [-12.02, 3.28, 7.9], [-13.87, 1.69, 8.69], [-13.87, 3.92, 9.12], [-12.02, 0.26, 9.8], [-12.02, 2.71, 10.36], [-13.87, 1.48, 11.0], [-13.87, 4.1, 11.39], [-12.02, 0.84, 12.22], [-12.02, 3.48, 12.6], [-13.87, 2.25, 13.25], [-13.87, 4.7, 13.86], [-12.02, 1.03, 14.5], [-12.02, 3.3, 14.86], [-13.88, 1.66, 15.66], [-13.9, 3.93, 16.04], [-12.02, 0.22, 16.66], [-12.02, 2.69, 17.27], [-13.94, 1.45, 17.85], [-13.94, 4.18, 18.27], [-12.01, 0.88, 19.01], [-12.02, 3.72, 19.32], [-13.56, 2.32, 19.87], [-5.86, 3.34, 31.37], [-5.86, 0.88, 30.45], [-4.63, 2.1, 28.46], [-7.09, 2.1, 27.5], [-5.86, 0.87, 25.56], [-5.85, 3.33, 24.64], [-4.62, 4.52, 22.69], [-7.03, 4.6, 21.59], [-10.79, 3.34, 31.37], [-10.79, 0.88, 30.45], [-9.56, 2.1, 28.46], [-12.02, 2.1, 27.5], [-10.79, 0.87, 25.53], [-10.78, 3.32, 24.59], [-9.52, 4.53, 22.64], [-12.02, 4.59, 21.7], [-8.33, 0.88, 31.37], [-8.33, 3.34, 30.45], [-7.09, 4.56, 28.46], [-9.56, 4.56, 27.5], [-8.33, 3.32, 25.55], [-8.32, 0.87, 24.62], [-7.04, 2.12, 22.72], [-9.41, 2.06, 21.88], [-0.93, 3.34, 31.37], [-0.93, 0.88, 30.45], [-14.49, 2.1, 28.46], [-2.16, 2.1, 27.5], [-0.92, 0.88, 25.55], [-0.93, 3.34, 24.62], [-14.51, 4.55, 22.64], [-2.18, 4.63, 21.6], [-13.26, 0.88, 31.37], [-13.26, 3.34, 30.45], [-12.02, 4.56, 28.46], [-14.49, 4.56, 27.5], [-13.25, 3.34, 25.54], [-13.26, 0.89, 24.58], [-12.03, 2.13, 22.61], [-14.66, 2.09, 21.88], [-3.4, 0.88, 31.37], [-3.39, 3.34, 30.45], [-2.16, 4.56, 28.46], [-4.63, 4.56, 27.5], [-3.39, 3.33, 25.57], [-3.41, 0.88, 24.63], [-2.23, 2.15, 22.73], [-4.63, 2.06, 21.95]], "relaxed_positions_A": [[-10.17, 4.71, 7.03], [-8.32, 0.96, 7.52], [-8.32, 3.28, 7.9], [-10.17, 1.69, 8.69], [-10.17, 3.92, 9.12], [-8.32, 0.26, 9.8], [-8.32, 2.71, 10.36], [-10.17, 1.48, 11.0], [-10.17, 4.1, 11.39], [-8.32, 0.84, 12.22], [-8.32, 3.48, 12.6], [-10.17, 2.25, 13.25], [-10.17, 4.7, 13.86], [-8.32, 1.03, 14.5], [-8.28, 3.3, 14.89], [-10.15, 1.64, 15.67], [-10.15, 3.89, 16.04], [-8.28, 0.23, 16.75], [-8.26, 2.68, 17.37], [-10.12, 1.39, 17.87], [-10.1, 4.12, 18.27], [-8.39, 0.84, 19.31], [-8.42, 3.43, 19.68], [-10.43, 2.31, 19.87], [-6.47, 4.71, 7.03], [-4.62, 0.96, 7.52], [-4.62, 3.28, 7.9], [-6.47, 1.69, 8.69], [-6.47, 3.92, 9.12], [-4.63, 0.26, 9.8], [-4.62, 2.71, 10.36], [-6.47, 1.48, 11.0], [-6.47, 4.1, 11.39], [-4.62, 0.84, 12.22], [-4.62, 3.48, 12.6], [-6.47, 2.25, 13.25], [-6.47, 4.7, 13.86], [-4.62, 1.03, 14.5], [-4.62, 3.3, 14.91], [-6.45, 1.61, 15.76], [-6.45, 3.88, 16.19], [-4.62, 0.22, 16.84], [-4.62, 2.68, 17.42], [-6.46, 1.4, 18.1], [-6.49, 4.08, 18.55], [-4.63, 0.78, 19.41], [-4.63, 3.35, 19.7], [-6.58, 2.16, 20.28], [-2.77, 4.71, 7.03], [-0.93, 0.96, 7.52], [-0.93, 3.28, 7.9], [-2.78, 1.69, 8.69], [-2.77, 3.92, 9.12], [-0.93, 0.26, 9.8], [-0.93, 2.71, 10.36], [-2.77, 1.48, 11.0], [-2.77, 4.1, 11.39], [-0.92, 0.84, 12.22], [-0.92, 3.48, 12.6], [-2.77, 2.25, 13.25], [-2.77, 4.7, 13.86], [-0.92, 1.03, 14.5], [-0.97, 3.3, 14.89], [-2.79, 1.61, 15.76], [-2.8, 3.88, 16.19], [-0.97, 0.22, 16.76], [-1.0, 2.68, 17.38], [-2.79, 1.39, 18.1], [-2.76, 4.07, 18.56], [-0.87, 0.83, 19.33], [-0.81, 3.42, 19.7], [-2.68, 2.17, 20.27], [-13.87, 4.71, 7.03], [-12.02, 0.96, 7.52], [-12.02, 3.28, 7.9], [-13.87, 1.69, 8.69], [-13.87, 3.92, 9.12], [-12.02, 0.26, 9.8], [-12.02, 2.71, 10.36], [-13.87, 1.48, 11.0], [-13.87, 4.1, 11.39], [-12.02, 0.84, 12.22], [-12.02, 3.48, 12.6], [-13.87, 2.25, 13.25], [-13.87, 4.7, 13.86], [-12.02, 1.03, 14.5], [-12.02, 3.29, 14.85], [-13.89, 1.64, 15.67], [-13.89, 3.89, 16.04], [-12.02, 0.2, 16.65], [-12.03, 2.65, 17.28], [-13.93, 1.38, 17.87], [-13.95, 4.12, 18.27], [-12.02, 0.84, 19.06], [-12.03, 3.65, 19.32], [-13.6, 2.29, 19.88], [-5.85, 3.32, 31.48], [-5.85, 0.86, 30.57], [-4.61, 2.09, 28.57], [-7.08, 2.09, 27.61], [-5.85, 0.85, 25.67], [-5.83, 3.3, 24.73], [-4.61, 4.51, 22.75], [-7.07, 4.57, 21.69], [-10.78, 3.32, 31.48], [-10.78, 0.86, 30.57], [-9.54, 2.09, 28.57], [-12.01, 2.09, 27.61], [-10.78, 0.85, 25.64], [-10.77, 3.29, 24.68], [-9.53, 4.53, 22.71], [-12.0, 4.54, 21.69], [-8.31, 0.86, 31.48], [-8.31, 3.32, 30.57], [-7.08, 4.54, 28.57], [-9.54, 4.54, 27.61], [-8.32, 3.31, 25.66], [-8.31, 0.85, 24.71], [-7.02, 2.08, 22.78], [-9.38, 2.06, 21.91], [-0.92, 3.32, 31.48], [-0.92, 0.86, 30.57], [-14.47, 2.09, 28.57], [-2.15, 2.09, 27.61], [-0.91, 0.87, 25.65], [-0.91, 3.33, 24.71], [-14.46, 4.55, 22.71], [-2.16, 4.58, 21.69], [-13.24, 0.86, 31.48], [-13.24, 3.32, 30.57], [-12.01, 4.54, 28.57], [-14.47, 4.54, 27.61], [-13.23, 3.33, 25.64], [-13.25, 0.88, 24.68], [-12.0, 2.09, 22.67], [-14.64, 2.09, 21.93], [-3.38, 0.86, 31.48], [-3.38, 3.32, 30.57], [-2.15, 4.54, 28.57], [-4.61, 4.54, 27.61], [-3.37, 3.32, 25.67], [-3.39, 0.86, 24.72], [-2.22, 2.12, 22.77], [-4.61, 2.02, 21.96]], "largest_force_eV_per_A": 0.018}, "notes_on_the_results": {"warnings": ["Alone, the slab of NbAs has rearranged, moving an atom of Nb by 2.1 Å. Its bare levels are that slab's, and the work is measured against it.", "The new slab is one more start, and not a search of the face's reconstructions, and the second joined cell is one more placing. A lower joined cell would have a higher work, and could have another line-up and dipole. The comparison with measurements had each search's own bare slabs and joined cell, so it doesn't test a work that is found this way.", "The pairs of endings were ranked before this one was started again, and another could come first if it were too. The standard errors don't allow for that."]}, "run_times": ["structure search with the learned potential PET-MAD and D3 (144 atoms): 219 s on 16 vCPUs (AMD EPYC).", "r²SCAN+rVV10 relaxation of a slab in our DFT code, 7 runs (48 to 144 atoms): 69 to 711 s each on 16 vCPUs (AMD EPYC, Intel Xeon).", "r²SCAN+rVV10 single point of a slab in our DFT code, 7 runs (48 to 144 atoms): 29 to 632 s each on 16 vCPUs (AMD EPYC, Intel Xeon).", "r²SCAN+rVV10 single point of a slab in our DFT code, 3 runs (96 to 144 atoms): 102 to 275 s each on 16 vCPUs (AMD EPYC, Intel Xeon).", "r²SCAN+rVV10 single point of a slab in our DFT code, 2 runs (48 atoms): 95 to 98 s each on 8 vCPUs (AMD EPYC).", "r²SCAN+rVV10 relaxation of a slab in our DFT code (48 atoms): 135 s on 8 vCPUs (AMD EPYC).", "search of a film's placings with the learned potential PET-MAD and D3 (144 atoms): 96 s on 16 vCPUs (AMD EPYC).", "r²SCAN+rVV10 relaxation of a slab in our DFT code (144 atoms): 498 s on 16 vCPUs (AMD EPYC)."]}